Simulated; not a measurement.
{"formula": "KYb(C2O4)2·4H2O", "space_group": "C2/c", "property": "effective masses", "method": {"name": "r²SCAN+rVV10 without spin–orbit coupling or phonons, as the bare bands' conductivity masses, averaged over each edge's carriers at 300 K", "program": "The DFT code and BoltzTraP2 26.3.1"}, "notes": ["A carrier's mass is the harmonic mean over directions.", "The distance to the next band is the least at one k-point, among the states within 0.1 eV of the edge.", "Spin–orbit coupling on its heavy atoms can change the masses markedly.", "The moments are held in their order, which a real crystal may have lost at 300 K. Another order, even of nearly the same energy, can halve or double a heavy mass.", "Values are capped at 50 mₑ. A heavier mass is only rough, and the interpolation's noise can make it far too light.", "Coordinates of k are in the reciprocal axes of the conventional cell.", "The remaining notes are on the crystal's structure and ground state.", "r²SCAN binds trivalent Yb too weakly, by about 0.6 eV for each Yb atom beyond its usual error, and divalent YbCl₂ by 0.4, in our tests against measurement. It also puts Yb's filled 4f levels too high, which narrows the gap of a compound of divalent Yb or closes it.", "Beside the open 4f shell of trivalent Ce, Eu or Yb, the gap in r²SCAN+rVV10 usually opens at the 4f levels, and was 4 to 8 times too narrow in our tests on five oxides.", "With spin–orbit coupling a gap in r²SCAN+rVV10 is usually too narrow, so it needn't be nearer the real one than the gap without.", "r²SCAN+rVV10 can choose the wrong magnetic order, or give one to a crystal that really has none."], "caution": "Some of these results are doubtful; see the notes after them.", "structure": {"cell": {"a": 15.271, "b": 8.665, "c": 11.238, "beta": 132.36}, "sites": [["K", "4e", 0, 0.1265, 0.25], ["Yb", "4e", 0, 0.6274, 0.25], ["H", "8f", 0.1052, 0.1499, 0.0963], ["H", "8f", 0.1743, 0.006, 0.6667], ["H", "8f", 0.2373, 0.2604, 0.6538], ["H", "8f", 0.2476, 0.3801, 0.417], ["C", "8f", 0.0127, 0.4188, 0.0357], ["C", "8f", 0.2272, 0.167, 0.9711], ["O", "8f", 0.0144, 0.3118, 0.9616], ["O", "8f", 0.0298, 0.4068, 0.1606], ["O", "8f", 0.1182, 0.1512, 0.8571], ["O", "8f", 0.1628, 0.0932, 0.1964], ["O", "8f", 0.1961, 0.1698, 0.5844], ["O", "8f", 0.196, 0.438, 0.9549]], "relaxed_in": "r²SCAN+rVV10", "starting_structure": "a measured one from the Crystallography Open Database"}, "values": {"electron_mass_mₑ": "over 50", "electron_masses_by_direction_mₑ": {"at 17° from the normal to the bc plane": "over 50", "at 17° from c": "over 50", "along b": "over 50"}, "electron_density_of_states_mass_mₑ": 22, "effective_density_of_conduction_states_at_300_K_per_cm3": 2.6e+21, "conduction_bottom_at": "zone-boundary point k = (1, 0, −0.5)", "distance_to_the_next_conduction_band_of_its_spin_eV": 2.74, "hole_mass_mₑ": 10, "hole_masses_by_direction_mₑ": {"at 10° from the normal to the bc plane": 4.1, "at 10° from c": 30, "along b": "over 50"}, "hole_density_of_states_mass_mₑ": 8.8, "effective_density_of_valence_states_at_300_K_per_cm3": 6.6e+20, "valence_top_at": "Γ", "distance_to_the_next_valence_band_of_its_spin_eV": 0.05}, "ground_state": {"method": "r²SCAN+rVV10", "program": "dft", "energy_above_hull_meV_per_atom": 33, "magnetic_order": "antiferromagnetic", "kind_of_order_is_decided_in_this_method": false}, "notes_on_the_results": {"notes": ["Electrons, whose edge lies at the zone-boundary point k = (1, 0, −0.5): 630 mₑ at 17° from the normal to the bc plane, 940 at 17° from c and 1800 along b, with a harmonic mean of 940. Their density-of-states mass, with all bands and valleys, is 22.1 mₑ. At the edge's own wavevector, the next band of its spin lies 2.79 eV higher. Among the states within 0.1 eV of the edge, that vertical distance falls to about 2.74 eV.", "Holes, whose edge lies at Γ: 4.11 mₑ at 10° from the normal to the bc plane, 30.4 at 10° from c and 82 along b, with a harmonic mean of 10.4. Their density-of-states mass, with all bands and valleys, is 8.84 mₑ. At the edge's own wavevector, the next band of its spin lies 0.15 eV lower. Among the states within 0.1 eV of the edge, that vertical distance falls to about 0.05 eV.", "HSE06 puts the conduction bottom at Γ, so the electrons' masses may differ from these.", "The gap of these bands, 1.02 eV, is well under HSE06's, 4.62, so their edges may be other states than the real ones, or have other shapes.", "The remaining notes are on the crystal's structure and ground state.", "The crystal's relaxation began in space group I4_1/a with 52 atoms in the primitive cell, and didn't keep that symmetry.", "The magnetic order is undecided, since the lowest states are too close to rank with confidence.", "The gap depends on the order: in r²SCAN+rVV10 and on the same k-points, another state, with a net moment of 1.0 μB per formula unit, has a gap that is 0.13 eV narrower."], "on_the_method": {"known_error": "We have no test on magnets or on bands as narrow as its electrons' and holes', whose masses depend strongly on the functional, and whose real carriers often hop as small polarons."}}, "run_times": {"this_property": ["r²SCAN+rVV10 single point with band energies, 4 runs (52 atoms, 96 k-points, spin-polarised): from 79 s (bands at 32 k-points) to 7.7 min (bands at 320 k-points) on 16 vCPUs (AMD EPYC), summing to 20 min.", "BoltzTraP2, band interpolation and Boltzmann transport (52 atoms, 16 bands, 186 irreducible k-points): 6 s on 4 vCPUs (AMD EPYC).", "Together these used 5.2 vCPU-hours."]}}